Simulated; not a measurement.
{"formula": "LiH", "space_group": "Fm-3m", "property": "large polarons", "method": {"name": "r²SCAN, by Fröhlich's model and Feynman's solution of it, from the band masses, the Born charges and the vibrations at Γ", "program": "dft", "known_error": "In our tests on six simple semiconductors and halides, the electrons' coupling lay within 20% of the value that follows from measurements in five (listed by Devreese, arXiv:cond-mat/0004497) and was half of it in CuCl (whose measured phonon we took from memory), and holes, edges of d or f bands and compounds of Pb, Bi or Po weren't tested."}, "notes": ["Masses are in electron masses, at the polar phonons' energy from each band edge, and α is the Fröhlich coupling. The model leaves out short-range forces, which can trap a carrier whatever its α.", "The remaining notes are on the crystal's structure and ground state.", "The gap in r²SCAN is typically 20 to 30% too narrow, by our tests."], "caution": "The crystal's structure or ground state is in some doubt; see the notes after the results.", "values": {"electron_frohlich_coupling": 1.17, "electron_polaron_binding_meV": 166, "electron_polaron_mass_m_e": 0.43, "hole_frohlich_coupling": 1.76, "hole_polaron_binding_meV": 252, "hole_polaron_mass_m_e": 0.97, "mean_longitudinal_polar_phonon_meV": 139}, "structure": {"cell": {"a": 4.005}, "sites": [["Li", "4a", 0, 0, 0], ["H", "4b", 0.5, 0.5, 0.5]], "relaxed_in": "r²SCAN", "starting_structure": "a measured one, of the deuterated compound, from the Crystallography Open Database"}, "ground_state": {"method": "r²SCAN", "program": "dft", "energy_above_hull_meV_per_atom": 0, "magnetic_order": "none"}, "notes_on_the_results": {"notes": ["ε∞ is 3.89 and ε₀ is 13.4, and 1/ε∞ − 1/ε₀, as a mean over directions, is 0.183. The longitudinal polar modes that screen most lie at about 139 meV.", "Electrons, at X: the conductivity mass is 0.32, and α uses ⟨√m⟩² = 0.42. Summed over the polar modes, α is 1.17, and with a mean phonon of 139 meV the length √(ħ/2mω) is 8.0 Å. The polaron is bound by 166 meV, and its mass is 0.43. With the band's anisotropy, the coupling adds to the polaron's mass, to first order, as α = 1.59 would in a round band. By direction and band, the masses run from about 0.13 to 0.98 or more, so one mass stands for them only roughly.", "Holes, at X: the conductivity mass is 0.54, and α uses ⟨√m⟩² = 0.96. Summed over the polar modes, α is 1.76, and with a mean phonon of 139 meV the length √(ħ/2mω) is 5.3 Å. That is only a few atomic spacings, so the model's values are rough. The polaron is bound by 252 meV, and its mass is 0.97. With the band's anisotropy, the coupling adds to the polaron's mass, to first order, as α = 3.00 would in a round band. By direction and band, the masses run from about 0.18 to 5.3 or more, so one mass stands for them only roughly.", "Each band within 0.12 eV of an edge is calculated out to 0.4 Å⁻¹ from it, and interpolated smoothly between the calculated directions. The conductivity mass is from the carriers' mean squared speed in those bands, by Boltzmann's weights. Their kT is set to two fifths of the phonons' energy, so that a parabolic band's current would be carried at that energy.", "For the coupling and the range of masses, a band is taken as a parabola in each direction, which understates α and the polaron's mass where it flattens further out. Where it doesn't reach the phonons' energy, the parabola is fitted where it comes nearest to that, and is rough. In the coupling, a split-off band counts by its Boltzmann factor at 300 K, or is left out if it's over 0.04 eV away and flat in some direction. A polaron's mass is the conductivity mass times the factor that Feynman's whole solution gives for the ellipsoid that best fits its band.", "The remaining notes are on the crystal's structure and ground state.", "Its volume ends 5% smaller than in the measured structure from which it began, which is beyond the usual error."]}, "run_times": {"this_property": ["r²SCAN DFPT Γ-point phonons, permittivity and Born charges with their ground state (2 atoms, 8×8×8 k-mesh, 12×12×12 k-mesh for the density and further k-points of its own for the field's response): 8 s on 4 vCPUs (Intel Xeon).", "r²SCAN single point with band energies (2 atoms, 8×8×8 k-mesh, bands at 56 k-points): 3 s on 4 vCPUs (Intel Xeon).", "Together these used 44 vCPU-seconds."]}}